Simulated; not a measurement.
{"property": "binding of a point defect to a dislocation", "host": "GaP", "host_structure": "zinc-blende", "dislocation": "30° Shockley partial", "burgers_vector": "1/6⟨112⟩, 2.23 Å long", "line": "⟨110⟩", "glide_plane": "{111}", "core": "Ga core", "form": "glide set, with its core atoms paired along the line", "defect": "Cr in place of Ga", "series": ["Substitutes for Ga, and its vacancy, at the 30° Shockley partial (Ga core) in GaP, by defect", "Cr in place of Ga at the dislocations of GaP, by dislocation"], "definition": "The defect's energy in the perfect crystal less that at its best place found at the core, each over the same cell without it, so that a positive value means attraction. The defect is defined by the atoms added and removed, and may take any shape. The main value has the Fermi level at the middle of each method's own gap, and on each side the charge that HSE06 makes stable there, among those found. The cores' own bands keep their filling.", "cell": "A periodic cell of 576 atoms, 15.4 Å long along the line, has two straight dislocations of opposite sign, joined by a ribbon of intrinsic stacking fault. Each lies 19 Å from the nearest other, and the cell was strained to cancel its mean stress, except along the line. The two cores are chemically unlike, and can carry opposite charges, which shifts each one's electrostatic potential. One dislocation takes the defect.", "method": "Plane-wave PAW DFT in our DFT code, at 0 K, with no vibrations or spin–orbit coupling. Every run has a cutoff of 330 eV (the middle of its fade, and below the program's default for many elements) and Gaussian smearing of 0.01 eV. r²SCAN relaxed the structures, at its own lattice. The values in HSE06 and a dielectric-dependent r²SCAN hybrid (10.7% exact exchange, which is 1/ε∞ in r²SCAN) are single points on those. Each supercell's energy follows our DFT code's search for lower electronic states, magnetic ones included. The reference is a perfect supercell of 576 atoms with the same length along the line. Forces are under 0.02 eV/Å, at the k-point (¼, ¼, ¼). Charged cells have Kumagai and Oba's correction, with r²SCAN's static permittivity (a mean of 11.4), and the two cells are aligned by the potential at the atoms farthest from the cores. A charge counts only where our own test finds its carriers bound to the defect, and not spread through the cell or along a core. A carrier that only a hybrid's own relaxation would trap is missed.", "search": "At the core the learned potential PET-OMat made 62 relaxations, from unlike sites and from random leaps. At each charge of the main search another learned potential relaxed 41 starts. DFT relaxed 26 structures: the lowest of those and some sites picked for their strain or bonding, and at other charges its own lowest and some with a bond opened, and some for their likeness to the crystal's best. The perfect crystal was searched likewise, with 4 in DFT.", "known_errors": "This kind of calculation missed its small check against measurements. In Si, r²SCAN binds neutral O 44% and neutral B 90% more strongly than measured, and neutral Au 53% more weakly, though measurements average over sites. A weaker check of sites, mostly against images of nitride alloys, passed with 9 of 10: in eight cases in GaN, AlN and diamond (four from one experiment) r²SCAN puts the solute on the observed side of the core, as its size alone would, and in GaN it picks the dislocation that gathers more Al, but not the one that gathers more Mg. Binding energies in other hosts, and the charge levels, are unchecked. In 15 repeats, a cell with 1.8 times the atoms changed r²SCAN's binding by 0.025 eV (3%) on average, and by up to 0.08 eV (20%) for a charged dopant in GaAs. In 5, a longer line changed it by 0.016 eV (1%) on average. In 29 random cases, two searches from different seeds, one twice as wide and neither with exchanges of atoms, gave main values within 0.05 eV in 25. For a vacancy and an interstitial in SiC they differed by 0.6 and 0.7 eV (19 and 66%). In 6 cases the energy at some charge differed by over 0.1 eV, so the other charges and the levels are less sure. On 67 bindings in 14 semiconductors, r²SCAN in VASP differed by 0.024 eV (2%) on average, and at most by 0.18 eV (43%), for Cu in InP. That leaves out five in which VASP ended in another spin state, and those in which it gave no value. In 58 tests of r²SCAN, PBEsol and RPBE on small cells, these settings gave forces within 0.5% of those at 600 eV with the default cores.", "doubts": ["A charged defect's binding here includes the electrostatic potential of a charged line, which depends on the distance to the other core, and in a real crystal on its screening.", "Some of these results are doubtful; see the notes after them."], "charge": {"at_the_core": -1, "in_the_perfect_crystal": -1}, "binding_energy_eV": {"r²SCAN": 0.48, "HSE06": 0.52, "dielectric-dependent r²SCAN hybrid": 0.51}, "agreement": "All find attraction. They span 0.04 eV, or 8% of their mean size.", "by_charge": {"+2": {"r²SCAN at the core": "4 P at 2.37–2.42 Å, 3.0 μB, but not stable while the clean core is neutral, so the core itself may hold these carriers", "r²SCAN in the perfect crystal": "not calculated"}, "+1": {"r²SCAN at the core": "4 P at 2.39–2.42 Å, 4.0 μB", "r²SCAN in the perfect crystal": "4 P at 2.31–2.32 Å, 2.0 μB", "binding_eV": {"r²SCAN": 0.67, "HSE06": 1.26}}, "0": {"r²SCAN at the core": "4 P at 2.36–2.43 Å, 3.0 μB", "r²SCAN in the perfect crystal": "4 P at 2.35–2.36 Å, 3.0 μB", "binding_eV": {"r²SCAN": 0.5, "HSE06": 0.57}}, "−1": {"r²SCAN at the core": "4 P at 2.40–2.46 Å, 4.0 μB", "r²SCAN in the perfect crystal": "4 P at 2.37–2.38 Å, 4.0 μB", "binding_eV": {"r²SCAN": 0.48, "HSE06": 0.52}}, "−2": {"r²SCAN at the core": "leaves electrons in a band", "r²SCAN in the perfect crystal": "4 P at 2.38 Å, 5.0 μB"}}, "charge_levels": {"about": "Transitions between the charges that count, in eV above the perfect crystal's valence edge, so with no shallow, hydrogen-like ones. HSE06 has only the charges that r²SCAN makes stable, or nearly so, in or near its gap, at the core or in the crystal. The core's are given only within the window in which the clean core stays neutral, as judged by the clean array's bands and by opening a bond to trap two carriers.", "r²SCAN": {"crystal's_gap": 1.85, "in_the_perfect_crystal": {"+1/0": 0.34, "0/−1": 0.94, "−1/−2": 1.6}, "window": [0.42, 1.47], "at_the_core": {"+1/0": 0.51, "0/−1": 0.96}, "binding_eV_with_the_Fermi_level_at_the_window's_ends": [0.59, 0.48]}, "HSE06": {"crystal's_gap": 2.23, "in_the_perfect_crystal": {"+1/0": 0.27, "0/−1": 0.97, "−1/−2": 1.95}, "window": [0.71, 1.96], "at_the_core": {"+1/0": 0.96, "0/−1": 1.01}, "binding_eV_with_the_Fermi_level_at_the_window's_ends": [0.82, 0.51]}}, "by_place": {"about": "r²SCAN's binding at each unlike place that it relaxed, with the charge 0 there and in the perfect crystal.", "columns": ["x from the core's middle (Å)", "y", "the clean site's volume (% over the crystal's)", "nearest atoms", "binding (eV)"], "rows": [[1.7, -2.6, 4.1, "4 P at 2.36–2.43 Å", 0.5], [1.7, -2.5, 5.1, "4 P at 2.37–2.42 Å", 0.49], [3.0, 0.6, -3.2, "4 P + 1 Ga at 2.36–2.91 Å", 0.48], [3.0, 0.6, 1.1, "4 P at 2.33–2.38 Å", 0.46], [-2.9, 0.6, -0.1, "4 P at 2.32–2.37 Å", 0.44], [-0.8, 3.5, -4.7, "4 P at 2.30–2.38 Å", 0.34], [0.1, 0.6, 1.2, "3 P + 1 Ga at 2.31–2.61 Å", 0.2], [-9.5, -9.0, 0.2, "4 P at 2.35–2.36 Å", 0.03, "between the dislocations"], [2.9, 0.6, -3.2, "4 P + 1 Ga at 2.41–2.96 Å, with 5 μB, for 3 in the crystal", -0.05]]}, "structures_in_r²SCAN": {"about": "Of the main states. Atoms are given in Å from the guest, with z along the line, and at the core y normal to {111}. The crystal's nearest neighbours are 2.36 Å apart. A Löwdin charge depends on its basis, and suits only a comparison of the two places.", "clean_core": {"period_ang": 7.71, "in_7.71_ang_of_line": {"rings_of_3_4_5_or_7_atoms": {"5": 3}, "atoms_without_their_four_usual_neighbours": {"Ga bonded to 1 Ga and 3 P": 2}}, "shortest_and_longest_bonds_ang": {"Ga–P": [2.32, 2.46], "Ga–Ga": [2.48, 2.48]}, "least_and_greatest_bond_angle_deg": [88, 128]}, "at_the_core": {"ang_from_the_core's_middle": 3.1, "side": "away from the extra half-plane (stretched)", "clean_site's_Voronoi_volume_percent_over_the_crystal's": 5.1, "clean_site's_neighbours": {"P": 4}, "electron's_potential_energy_at_the_clean_site_over_the_far_atoms'_eV": 0.04, "nearest_atoms": "4 P at 2.40–2.46 Å", "ang_off_its_site": 0.03, "host_atoms_that_moved_over_0.3_bonds": 0, "Lowdin_charge_e": 0.85, "moment_added_to_the_cell_muB": 4.0, "guest's_Hirshfeld_moment_muB": 3.53, "charge_correction_eV": 0.06, "atoms": ["Cr 0.00 0.00 0.00", "P 1.27 -0.78 1.88", "P 0.19 2.34 0.55", "P 1.14 -0.94 -1.90", "P -2.29 -0.71 -0.56", "Ga 1.35 3.06 -1.39", "Ga -3.44 0.00 1.34", "Ga 1.14 -3.14 1.79", "Ga 0.12 -0.02 3.80", "Ga 0.07 -0.08 -3.82", "Ga 3.38 -0.11 -1.82", "Ga -2.27 -3.08 -0.40", "Ga 1.14 -3.25 -2.07", "Ga -1.72 3.37 1.43", "Ga 3.49 -0.07 2.04", "P -2.20 -0.72 3.36", "P 0.39 2.25 -3.41", "Ga 1.49 3.11 2.35"]}, "in_the_perfect_crystal": {"nearest_atoms": "4 P at 2.37–2.38 Å", "ang_off_its_site": 0.07, "host_atoms_that_moved_over_0.3_bonds": 0, "Lowdin_charge_e": 0.86, "moment_added_to_the_cell_muB": 4.0, "guest's_Hirshfeld_moment_muB": 3.41, "charge_correction_eV": 0.06, "atoms": ["Cr 0.00 0.00 0.00", "P 1.12 -0.79 -1.93", "P 0.05 2.38 -0.10", "P 1.20 -0.85 1.88", "P -2.23 -0.84 -0.10", "Ga -1.06 3.12 1.83", "Ga 0.06 -0.05 3.77", "Ga -3.30 -0.04 1.83", "Ga -2.22 -3.17 -0.06", "Ga 2.25 3.15 -0.06", "Ga 3.37 -0.04 1.90", "Ga -3.33 -0.04 -1.98", "Ga 1.14 -3.14 -1.97", "Ga 1.16 -3.17 1.90", "Ga 0.04 -0.03 -3.88", "Ga -1.08 3.15 -1.98", "Ga 3.34 -0.03 -1.97"]}}, "notes_on_the_results": {"doubts": ["Our DFT code warned of reoriented_spins in r²SCAN."]}, "run_times": ["r²SCAN relaxation of the host alone in the dipole's cell, with a search for lower electronic states, in our DFT code (576 atoms): 46 s on one H200.", "a search of a defect's sites and shapes, with the learned potential PET-OMat, 2 runs (576 atoms): 117 to 303 s each on 16 vCPUs (AMD EPYC, Intel Xeon).", "r²SCAN relaxation of the defect in the dipole's cell, with a search for lower electronic states, in our DFT code, 26 runs (576 atoms): 77 to 177 s each on one H100.", "relaxations with a learned potential, and not DFT, 8 runs (576 atoms): 4 to 11 s each on one shared H100.", "r²SCAN relaxation of the host after the guest has left, in the dipole's cell, with a search for lower electronic states, in our DFT code, 2 runs (576 atoms): 56 s each on one H100.", "HSE06 single point of the defect in the dipole's cell, with a search for lower electronic states, in our DFT code, 5 runs (576 atoms): 229 to 336 s each on one H100.", "HSE06 single point of the host alone in the dipole's cell, with a search for lower electronic states, in our DFT code (576 atoms): 86 s on one H100.", "r²SCAN relaxation of carriers that the clean core traps, in the dipole's cell, with a search for lower electronic states, in our DFT code, 2 runs (576 atoms): 43 to 76 s each on one H100.", "HSE06 single point of carriers that the clean core traps, in the dipole's cell, with a search for lower electronic states, in our DFT code (576 atoms): 87 s on one H100.", "dielectric-dependent r²SCAN hybrid single point of the defect in the dipole's cell, with a search for lower electronic states, in our DFT code (576 atoms): 335 s on one H100.", "dielectric-dependent r²SCAN hybrid single point of the host alone in the dipole's cell, with a search for lower electronic states, in our DFT code (576 atoms): 116 s on one H200.", "r²SCAN relaxation of the host alone in the perfect supercell, with a search for lower electronic states, in our DFT code (576 atoms): 35 s on one H200.", "r²SCAN relaxation of the defect in the perfect supercell, with a search for lower electronic states, in our DFT code, 4 runs (576 atoms): 72 to 175 s each on one H100.", "HSE06 single point of the defect in the perfect supercell, with a search for lower electronic states, in our DFT code, 4 runs (576 atoms): 129 to 515 s each on one H100.", "HSE06 single point of the host alone in the perfect supercell, with a search for lower electronic states, in our DFT code (576 atoms): 79 s on one H200.", "dielectric-dependent r²SCAN hybrid single point of the defect in the perfect supercell, with a search for lower electronic states, in our DFT code (576 atoms): 439 s on one H100.", "dielectric-dependent r²SCAN hybrid single point of the host alone in the perfect supercell, with a search for lower electronic states, in our DFT code (576 atoms): 112 s on one H200."]}